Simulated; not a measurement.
{"formula": "Ca4PAt5", "space_group": "C2/m", "property": "electric field gradients and quadrupole couplings", "method": {"name": "r²SCAN+rVV10", "program": "dft", "known_error": "In our tests on 74 crystals, 83 quadrupole couplings of various elements lay typically 10% from the measured ones, and within 25% four times in five, though small ones can be far off."}, "notes": ["The gradients are for atoms at rest. Vzz is the tensor's principal value of largest size. A coupling is the size of eQVzz/h, for the isotope's tabulated quadrupole moment Q (Stone, IAEA, INDC(NDS)-0833, 2021). A site's number counts its element's sites in the structure's order.", "Spin–orbit coupling is left out, which can move the gradients at and beside At. In our tests it moved some heavy elements' by next to nothing, and Bi's in Bi₂Se₃ by over half.", "We haven't compared a gradient at At1, At2 and At3 with measurement, so the known error doesn't cover it.", "The remaining notes are on the crystal's structure and ground state.", "Nearly all the compounds of At from which the hull is built are copies of like elements' compounds, so a missing competing phase is likelier than usual.", "Spin–orbit coupling, left out unless a result names it, is strong in At. In our r²SCAN tests it raised four astatides' formation energies by 0.2 eV per At atom, lowered KAtF₄'s by as much, and narrowed the astatides' gaps by up to 0.9 eV.", "The gap in r²SCAN+rVV10 is typically 20 to 30% too narrow, by our tests.", "With spin–orbit coupling a gap in r²SCAN+rVV10 is usually too narrow, so it needn't be nearer the real one than the gap without."], "values": {"sites": {"Ca1": {"Vzz_1e21_V_per_m2": -0.76, "asymmetry": 0.41, "Vzz_axis": "towards a neighbouring P", "isotope": "43Ca", "quadrupole_coupling_size_MHz": 0.751, "highest_NQR_line_MHz": 0.158}, "Ca2": {"Vzz_1e21_V_per_m2": 1.46, "asymmetry": 0.73, "Vzz_axis": "at 85° to its shortest bond (to P)", "isotope": "43Ca", "quadrupole_coupling_size_MHz": 1.44, "highest_NQR_line_MHz": 0.29}, "P": {"Vzz_1e21_V_per_m2": -0.51, "asymmetry": 0.42}, "At1": {"Vzz_1e21_V_per_m2": -44.4, "asymmetry": 0.23}, "At2": {"Vzz_1e21_V_per_m2": 14.1, "asymmetry": 0.15}, "At3": {"Vzz_1e21_V_per_m2": 20.8, "asymmetry": 0.3}}}, "structure": {"cell": {"a": 19.567, "b": 4.401, "c": 8.877, "beta": 103.33}, "sites": [["Ca", "4i", 0.1496, 0, 0.0778], ["Ca", "4i", 0.498, 0, 0.7836], ["P", "2a", 0, 0, 0], ["At", "2c", 0, 0, 0.5], ["At", "4i", 0.3303, 0, 0.6565], ["At", "4i", 0.3302, 0, 0.1765]], "relaxed_in": "r²SCAN+rVV10", "starting_structure": "a guess, made by putting other elements into another crystal's structure, with its cell estimated from like compounds, by learned potentials and a fit to DFT's volumes"}, "ground_state": {"method": "r²SCAN+rVV10", "program": "dft", "energy_above_hull_meV_per_atom": 12, "magnetic_order": "none"}, "run_times": {"this_property": ["r²SCAN+rVV10 single point with electric field gradients (10 atoms, 120 k-points): 22 s on 16 vCPUs (Intel Xeon)."]}}